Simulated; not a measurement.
{"material": "rutile TiO₂ with 4 In for Ti and 4 Ta for Ti in 8 formula units, in the lowest arrangement found, stress-free", "wanted": "its permittivity, soft modes and gap, as a capacitor's dielectric", "series": ["rutile TiO₂ with 4 M for Ti and 4 Ta for Ti in 8 formula units, in the lowest arrangement found, stress-free: M changes", "rutile TiO₂ with 4 In for Ti in 8 formula units, made neutral, in the lowest arrangement found, stress-free: what makes it neutral changes", "rutile TiO₂ with 4 In for Ti and 4 M for Ti in 8 formula units, in the lowest arrangement found, stress-free: M changes", "rutile TiO₂ with n times 1 In for Ti and 1 Ta for Ti, in the lowest arrangement found, stress-free: the share changes"], "method": "Plane-wave PAW DFT in VASP 6.6.1 (a patched build, r10), at 0 K and without spin, in a neutral periodic cell, In₄Ta₄O₁₆. It has a cutoff of 600 eV, mostly the GW potentials, a correction for Pulay stress, and 16 k-points, moved a quarter of a step off Γ. The learned potential PET-MAD relaxed all 7 distinct arrangements of the added and missing atoms. It then searched for distortions from 188 shaken starts, and PBEsol relaxed its lowest minimum. The arrangements had two searches, of which the second and longer favoured symmetric ones, and replaced the first only if PBEsol put it 3 meV per formula unit lower. As the cell repeats, its added In and Ta atoms form an endless network of sites under 4.7 Å apart. Each functional relaxed the atoms and the lattice itself, and went on downhill wherever a vibration at Γ was unstable, alone or with a strain, whose stiffness was taken from the learned potential. So only distortions with this cell's period were tried. Force constants are by central differences: along all 69 directions in PBEsol, and along the soft and polar ones (11 in r²SCAN+rVV10 and 11 in the LDA) in the others, with PBEsol's between the rest. Optical permittivities and Born charges are by perturbation theory, which VASP doesn't have for meta-GGAs. So each permittivity that is labelled r²SCAN+rVV10 has that functional's structure and forces, but PBEsol's optical part and Born charges on that structure. For fields of 1 MV/cm, the atoms are relaxed at fixed strain under the field's forces on their zero-field Born charges, with the symmetry that the field leaves. Gaps are on a finer mesh through Γ. A hybrid's is for the r²SCAN+rVV10 structure, as PBEsol's gap there plus the hybrid's change from it on a coarse mesh. The dielectric-dependent hybrid is PBE0 with its share of exact exchange set to 1 over PBEsol's mean optical permittivity there.", "definitions": "Permittivities are relative and at fixed strain, for one domain with classical ions at 0 K, and have no part from moving walls, hopping defects or carriers. a, b and c are the conventional axes of the ideal rutile structure, as this cell deforms them. Where it shears them, values along a, b and c are along the three perpendicular directions that lie nearest to them. A mean is a third of the trace. A numerical range is for every force constant being 0.1 eV/Å² stiffer or softer, and a permittivity is given as over a value where a direction that carries a dipole is too flat to resolve. The permittivity between two fields is the change in electric displacement over the change in field, each applied to the relaxed cell. An axis's soft mode is the lowest transverse vibration that gives at least a tenth of the ions' permittivity along it, or else the one that gives most. Where several give about a tenth, a slight change in the forces can change which that is. A negative frequency is an imaginary one. A polar distortion is one that allows a polarisation which the ions on their ideal sites wouldn't, and may be only a dopant's off-centring. Shifts are from the nearest ideal sites, less the anions' mean shift. Their polarisation has no part from the electrons, and includes that of the atoms that move around a dopant or vacancy, which isn't ferroelectricity. Space groups hold within 0.012 Å, and coordinations are Hoppe's effective ones. A cell's framework is the bonds of the cations on Ti's sites, up to 1.3 times each one's mean length. The cell counts as its phase while it keeps most of the ideal framework's bonds, gains few others, and keeps roughly its shape, so it may be tilted, distorted, or rebuilt around a dopant.", "known_errors": ["Against measurements, where the first method is judged by marks that were set beforehand. In these checks alone, a cell with any polar distortion counts as having a 1/ε of 0, since none of the measured crystals is ferroelectric.", "1/ε of rutile, anatase, SnO₂ and GeO₂ at room temperature, in r²SCAN+rVV10, PBEsol and the LDA: 7 values are off by a mean 27%, 31% and 21%, or with signs −23%, −31% and −19% (mark 20%). That misses.", "1/ε of rutile, titanates and BaZrO₃ under 50 K, in r²SCAN+rVV10, PBEsol and the LDA: 6 values are off by a mean 32%, 49% and 31%, or with signs −27%, −49% and −2.7% (mark 20%). That misses.", "1/ε between undoped oxides or their axes, in r²SCAN+rVV10, PBEsol and the LDA: 20 changes are off by 23%, 24% and 26% of their mean size (mark 50%); the sign is right in 20, 20 and 20 of 20 (mark 80%). That passes. Scored again afterwards, with each polar cell's own permittivity: 20 changes are off by 24%, 26% and 26% of their mean size; the sign is right in 20, 19 and 20 of 20.", "1/ε with doping or alloying, in rutile, perovskites and MgO, where Al in rutile has only a sign, in r²SCAN+rVV10, PBEsol and the LDA: 7 changes are off by 132%, 122% and 136% of their mean size (mark 50%); the sign is right in 8, 5 and 7 of 10 (mark 80%). That misses. Scored again afterwards, with each polar cell's own permittivity: 7 changes are off by 62%, 72% and 63% of their mean size; the sign is right in 8, 6 and 7 of 10.", "SrTiO₃'s permittivity between ±1 MV/cm at room temperature, from a fit that is probably extrapolated, and which of two directions in rutile a field lowers more, in r²SCAN+rVV10, PBEsol and the LDA: 1 value is off by 39%, 54% and 17%, or with signs 39%, 54% and 17% (mark 30%); the sign is right in 1, 1 and 1 of 1 (mark 100%). That misses.", "Undoped oxides' soft modes at room temperature, in r²SCAN+rVV10, PBEsol and the LDA: 11 values are off by a mean 17%, 27% and 15%, or with signs −14%, −27% and −9% (mark 15%). That misses.", "Undoped oxides' lattice constants at room temperature, in r²SCAN+rVV10, PBEsol and the LDA: 12 values are off by a mean 0.2%, 0.3% and 1.2%, or with signs −0.2%, −0.3% and −1.2% (mark 0.5%). That passes.", "Undoped oxides' optical permittivity, which for the first method is PBEsol's on its structure, in r²SCAN+rVV10, PBEsol and the LDA: 7 values are off by a mean 15%, 16% and 15%, or with signs 15%, 16% and 15% (mark 10%). That misses.", "Undoped oxides' gaps, mostly optical ones, in HSE06, the dielectric-dependent hybrid, r²SCAN+rVV10, PBEsol and the LDA: 18 values are off by a mean 8%, 6%, 29%, 42% and 40%, or with signs −2.6%, 3.0%, −29%, −42% and −40% (mark 10%); 11 changes are off by 38%, 20%, 38%, 48% and 43% of their mean size (mark 50%); the sign is right in 10, 11, 10, 9 and 10 of 11 (mark 80%). That passes.", "Undoped rutile TiO₂ is much too soft here. Its permittivity in r²SCAN+rVV10 is about 270 along a and 440 along c, against a measured 90 and 167 at room temperature, and 115 and 251 at 4 K (Samara and Peercy). So it probably turns polar too readily with strain or dopants. In PBEsol even the stress-free crystal distorts, by its vibration at (½, ½, ¼), which the real one doesn't.", "A ferroelectric cell's permittivity is that of one frozen domain. So a dopant or strain that makes it more polar can lower it here, and yet raise it at room temperature, by bringing the Curie point nearer. No such permittivity has a check against measurements.", "A finer k-mesh moved a soft mode's force constant by up to 0.1 eV/Å² in rutile, anatase and SrTiO₃, which is about 3% of a permittivity of 100, and 30% of one of 1,000. Equivalent axes can differ by as much. Four cases were repeated whole on finer meshes, which moved their gaps by under 1%.", "In the first 63 repeats in Quantum ESPRESSO, with other potentials, PBEsol's 1/ε differed by a median 3%. Soft crystals differed more: KTaO₃'s permittivity was about 330 here and 2,500 there, and BaO's 109 and 75.", "A doped cell is one arrangement, and not an average over them. So the arrangement, and the cell's shape, can decide the sign of a change, and of a trend with the share.", "The learned potential slightly favours polar forms. Of the first 135 cells that were searched again from another seed, two ended lower, by 1 and 4 meV per formula unit. "], "static_permittivity_along_a_b_c": {"r²SCAN+rVV10": [31.9, 31.9, 20.5], "PBEsol": [33.5, 33.5, 21.9], "LDA": [30.8, 30.8, 20.8]}, "mean_static_permittivity": {"r²SCAN+rVV10": 28.1, "PBEsol": 29.6, "LDA": 27.5}, "optical_permittivity_along_a_b_c": {"PBEsol on the r²SCAN+rVV10 structure": [5.12, 5.12, 5.51], "PBEsol": [5.14, 5.14, 5.52], "LDA": [5.13, 5.13, 5.5]}, "along b (the most polarisable axis in PBEsol)": {"static_permittivity's_numerical_range": {"r²SCAN+rVV10": [31.4, 32.3], "PBEsol": [33.0, 34.0], "LDA": [30.4, 31.3]}, "permittivity_between_fields_of_±1_MV_per_cm": {"r²SCAN+rVV10": 31.9, "PBEsol": 33.5, "LDA": 30.8}, "polarisation_gained_in_each_field_uC_per_cm2": {"r²SCAN+rVV10": [2.73, 2.73], "PBEsol": [2.88, 2.88], "LDA": [2.63, 2.63]}, "energy_stored_in_each_field_J_per_cm3": {"r²SCAN+rVV10": [1.37, 1.37], "PBEsol": [1.44, 1.44], "LDA": [1.32, 1.32]}}, "soft_mode_along_a_b_c_per_cm": {"r²SCAN+rVV10": [194, 194, 247], "PBEsol": [189, 189, 236], "LDA": [194, 194, 243]}, "its_share_of_the_ions'_permittivity": {"r²SCAN+rVV10": [0.74, 0.74, 0.11], "PBEsol": [0.75, 0.75, 0.13], "LDA": [0.73, 0.73, 0.1]}, "the_cell's_lowest_and_highest_optical_vibration_per_cm": {"PBEsol": [57, 841]}, "gap_eV": {"r²SCAN+rVV10": 3.12, "PBEsol": 2.51, "LDA": 2.51, "HSE06": 4.23, "dielectric-dependent hybrid": 4.41}, "dielectric-dependent_hybrid's_share_of_exact_exchange": 0.19, "space_group": {"r²SCAN+rVV10": "P-42_1m", "PBEsol": "P-42_1m", "LDA": "P-42_1m"}, "a_b_c_A": {"r²SCAN+rVV10": [4.774, 4.774, 3.216], "PBEsol": [4.788, 4.788, 3.214], "LDA": [4.75, 4.75, 3.193]}, "angles_deg": {"r²SCAN+rVV10": [90.0, 90.0, 90.0], "PBEsol": [90.0, 90.0, 90.0], "LDA": [90.0, 90.0, 90.0]}, "volume_per_formula_unit_A3": {"r²SCAN+rVV10": 36.64, "PBEsol": 36.85, "LDA": 36.02}, "what_explains_them_in_r²SCAN+rVV10": {"by_element": {"In": {"mean_bond_A": 2.155, "shortest_bond_A": 2.091, "coordination": 5.9, "largest_shift_A": 0.03, "mean_PBEsol_born_charge_along_a_b_c_e": [3.34, 3.34, 4.39]}, "Ta": {"mean_bond_A": 1.987, "shortest_bond_A": 1.944, "coordination": 5.9, "largest_shift_A": 0.02, "mean_PBEsol_born_charge_along_a_b_c_e": [7.32, 7.32, 7.13]}, "O": {"largest_shift_A": 0.16, "mean_PBEsol_born_charge_along_a_b_c_e": [-2.66, -2.66, -2.88]}}, "framework's_bonds": {"ideal": 48, "lost": 0, "new": 0}, "valence_edge": {"over_the_mean_potential_at_the_oxygen_cores_eV": 122.47, "elements'_shares": {"O": 1.0}}, "conduction_edge": {"over_the_mean_potential_at_the_oxygen_cores_eV": 125.59, "elements'_shares": {"Ta": 0.67, "In": 0.29}}}, "changes": {"from": "rutile TiO₂, stress-free", "1000 over the mean static permittivity": {"r²SCAN+rVV10": 32.5, "PBEsol": 31.7, "LDA": 32.3, "methods_agree_on_the_sign": "yes"}, "the permittivity between fields of ±1 MV/cm along the most polarisable axis": {"r²SCAN+rVV10": -272.1, "PBEsol": -381.5, "LDA": -241.2, "methods_agree_on_the_sign": "yes"}, "the gap, in eV": {"r²SCAN+rVV10": 0.91, "PBEsol": 0.64, "LDA": 0.67, "HSE06": 0.83, "dielectric-dependent hybrid": 1.41, "methods_agree_on_the_sign": "yes"}}, "r²SCAN+rVV10_structure": {"cell_A": [[4.774, 4.774, 0.0], [4.774, -4.774, 0.0], [-4.774, 0.0, -6.431]], "fractional_positions": {"In": "0.3771 0.8771 0.7541; 0.8771 0.3771 0.7541; 0.2479 0.2479 0.4959; 0.7479 0.7479 0.4959", "Ta": "0.1267 0.6267 0.2535; 0.6267 0.1267 0.2535; 0.9983 0.9983 0.9965; 0.4983 0.4983 0.9965", "O": "0.3850 0.1943 0.7700; 0.3850 0.5756 0.7700; 0.0494 0.7400 0.4800; 0.4307 0.7400 0.4800; 0.1135 0.3183 0.2271; 0.1135 0.9088 0.2271; 0.2162 0.5115 0.0229; 0.8850 0.0756 0.7700; 0.8850 0.6943 0.7700; 0.5494 0.2400 0.4800; 0.9307 0.2400 0.4800; 0.6135 0.4088 0.2271; 0.3067 0.0115 0.0229; 0.7162 0.0115 0.0229; 0.6135 0.8183 0.2271; 0.8067 0.5115 0.0229"}}, "run_times": ["a search with the learned potential PET-MAD, 3 runs (24 atoms): 86 to 105 s each on 16 vCPUs (AMD EPYC).", "a search with the learned potential PET-MAD, 3 runs (24 atoms): 93 to 223 s each on 32 vCPUs (AMD EPYC, Intel Xeon).", "PBEsol relaxation in VASP, 7 runs (24 atoms): 47 to 441 s each on 16 vCPUs (AMD EPYC).", "PBEsol forces on displaced atoms in VASP, 3 runs (24 atoms): 605 to 1,531 s each on 16 vCPUs (AMD EPYC, Intel Xeon).", "r²SCAN+rVV10 relaxation in VASP, 4 runs (24 atoms): 374 to 1,359 s each on 16 vCPUs (AMD EPYC).", "PBEsol permittivity and Born charges by perturbation theory in VASP, 3 runs (24 atoms): 819 to 1,822 s each on 16 vCPUs (AMD EPYC).", "r²SCAN+rVV10 forces on displaced atoms in VASP, 4 runs (24 atoms): 729 to 1,169 s each on 16 vCPUs (AMD EPYC, Intel Xeon).", "r²SCAN+rVV10 relaxation under constant forces in VASP (24 atoms): 1,011 s on 16 vCPUs (AMD EPYC).", "r²SCAN+rVV10 levels on a fine mesh in VASP (24 atoms): 628 s on 16 vCPUs (AMD EPYC).", "PBEsol relaxation under constant forces in VASP (24 atoms): 465 s on 16 vCPUs (AMD EPYC).", "PBEsol levels on a fine mesh in VASP, 4 runs (24 atoms): 219 to 625 s each on 16 vCPUs (AMD EPYC, Intel Xeon).", "LDA relaxation in VASP, 3 runs (24 atoms): 139 to 475 s each on 16 vCPUs (AMD EPYC).", "LDA forces on displaced atoms in VASP, 2 runs (24 atoms): 451 to 608 s each on 16 vCPUs (AMD EPYC, Intel Xeon).", "LDA permittivity and Born charges by perturbation theory in VASP (24 atoms): 1,581 s on 16 vCPUs (AMD EPYC).", "LDA relaxation under constant forces in VASP (24 atoms): 248 s on 16 vCPUs (AMD EPYC).", "LDA levels on a fine mesh in VASP (24 atoms): 300 s on 16 vCPUs (Intel Xeon).", "HSE06 single point in VASP, 3 runs (24 atoms): 1,179 to 2,366 s each on 32 vCPUs (AMD EPYC, Intel Xeon).", "dielectric-dependent hybrid single point in VASP (24 atoms): 684 s on 32 vCPUs (Intel Xeon)."]}